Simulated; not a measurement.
{"formula": "Li2UO3", "space_group": "Cmmm", "property": "orbital make-up of the electronic states", "method": {"name": "r²SCAN+U (U = 1 eV on uranium), with Löwdin's projections of the states", "program": "dft", "known_error": "We haven't tested it with a U on an f shell, and without a U another choice of orbitals often changes a share by 10 to 60% of itself, and typically moves a centre by 0.1 eV, or by 0.3 for an early metal's d and 0.7 for a metal's p."}, "notes": ["The DFT code projects the states on free atoms' orbitals, made orthogonal by Löwdin's method, and our own script averages over energy, so counts and shares are approximate.", "A shell's centre is the mean energy of the middle 80% of its filled states, over all its element's atoms, and its marks are the means around their 10% and 90% points. Its count includes its share of the bonds, so a formally empty shell has one too.", "What a shell has below the lowest energy that is counted, as in the 2s bands of N, O and F, is left out, so its count can be short.", "Energies are from the valence-band top, and states are counted down to −12 eV. A shell may have gaps between its marks, so its centre is a mean and needn't be a level. Weight in a distant band can pull a mark far out, and the centre too.", "The U lowers the filled states of the shell that it acts on and raises the empty ones, so these figures depend on its size.", "In reality the 5f states of U are much changed by spin–orbit coupling and by correlation, which are left out, so their figures are only a rough guide.", "The shares of the highest filled and the lowest empty state are means over any states that are degenerate with them. Those within 0.3 eV can differ, since a flatter band nearby can outweigh that state.", "The rest of the states lies in shells that aren't named, such as most elements' outer s, or in no orbital, as between the atoms. Most metals' empty p shells aren't projected on, so their neighbours' counts and shares take in part of that weight.", "The d shell of U is wide enough to take in part of the neighbours' states, so its weight in the filled states can be too high.", "The remaining notes are on the crystal's structure and ground state.", "The ground state's moments on uranium are the spins alone, without the orbital moments that spin–orbit coupling brings. The real moments on uranium, and their order, may be quite different, or they may vanish.", "In our tests on UO₂, CeO₂ and CeF₃, the gap in r²SCAN+U was about 1 to 3 eV too narrow (against the measured gaps in Chen and Kaltsoyannis, J. Phys. Chem. C 126, 11426, 2022; Lukens et al., Chemical Science, 2023; and Itoh et al., Journal of Luminescence, 2009).", "With spin–orbit coupling a gap in r²SCAN+U is usually too narrow, so it needn't be nearer the real one than the gap without.", "r²SCAN+U can choose the wrong magnetic order, or give one to a crystal that really has none."], "caution": "The crystal's structure or ground state is in some doubt; see the notes after the results.", "values": {"filled_shells": {"U 6d": {"electrons_per_atom": 1.5, "centre_eV": -5.24, "lower_mark_eV": -6.1, "upper_mark_eV": -3.8}, "U 5f": {"electrons_per_atom": 2.8, "centre_eV": -1.28, "lower_mark_eV": -4.5, "upper_mark_eV": -0.1}, "O 2p": {"electrons_per_atom": 4.9, "centre_eV": -4.39, "lower_mark_eV": -5.7, "upper_mark_eV": -3.3}}, "shares_within_0.3_eV_of_the_valence_band_top_percent": {"U 5f": 91, "O 2p": 7, "U 6d": 1, "the rest": 1}, "shares_within_0.3_eV_of_the_conduction_band_bottom_percent": {"U 5f": 81, "O 2p": 7, "U 6d": 4, "the rest": 9}, "shares_of_the_highest_filled_state_percent": {"U 5f": 90, "O 2p": 9, "the rest": 1}, "shares_of_the_lowest_empty_state_percent": {"U 5f": 84, "O 2p": 4, "the rest": 12}}, "structure": {"cell": {"a": 4.483, "b": 9.587, "c": 3.574}, "sites": [["Li", "4i", 0, 0.1589, 0], ["U", "2c", 0.5, 0, 0.5], ["O", "2d", 0, 0, 0.5], ["O", "4i", 0, 0.3554, 0]], "relaxed_in": "r²SCAN+U (U = 1 eV on uranium)", "starting_structure": "a calculated one from the Alexandria database"}, "ground_state": {"method": "r²SCAN+U", "program": "dft", "energy_above_hull_meV_per_atom": 38, "magnetic_order": "antiferromagnetic"}, "notes_on_the_results": {"notes": ["The remaining notes are on the crystal's structure and ground state.", "An order of the f orbitals strains the crystal by up to 0.4%, which is averaged out in the structure that is given.", "The electrons with a U may settle in several states, and this is the lowest that a search found in this cell."]}, "run_times": {"this_property": ["r²SCAN+U single point with density of states (12 atoms, 105 k-points, 1,232-point k-mesh for the density of states, spin-polarised): 86 s on 16 vCPUs (Intel Xeon)."]}}